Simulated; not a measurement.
{"formula": "Sn3GeTe4", "space_group": "R3m", "property": "a calculation that gave no result", "of": {"calculation": "a search for hops in a learned potential", "settings": {"ion": "Te", "by": "interstitial"}}, "method": {"name": "a search for hops in a learned potential, for the crystal as relaxed in r²SCAN+rVV10", "program": "UPET 0.3.1, and the DFT code"}, "notes": ["The remaining notes are on the crystal's structure and ground state.", "The ground state's two gaps alone don't show whether spin–orbit coupling has inverted the bands.", "With spin–orbit coupling a gap in r²SCAN+rVV10 is usually too narrow, unless the bands are inverted, so it needn't be nearer the real one than the gap without."], "caution": "The crystal's structure or ground state is in some doubt; see the notes after the results.", "structure": {"cell": {"a": 8.819, "c": 11.111}, "sites": [["Sn", "9b", 0.1669, 0.8331, 0], ["Ge", "3a", 0, 0, 0.6442], ["Te", "3a", 0, 0, 0.1822], ["Te", "9b", 0.1613, 0.8387, 0.518]], "relaxed_in": "r²SCAN+rVV10", "starting_structure": "an ordered model of a disordered alloy, made by putting other elements into a structure from the Materials Project or the Crystallography Open Database and relaxing it with the learned potential PET-OMat"}, "ground_state": {"method": "r²SCAN+rVV10", "program": "dft", "energy_above_hull_meV_per_atom": 19, "magnetic_order": "none"}, "notes_on_the_results": {"notes": ["No barrier is given for interstitial Te, since the search in the learned potential failed to reach the saddle of a hop that may decide the barrier, and a second search, in PET-OMat, gave no sound path either. So DFT had no sound path to calculate. The search ran in the learned potential PET-MAD, in a supercell of 64 atoms that repeats every 12.6 Å, with the crystal's lattice held. The interstitial and its saddles were then relaxed again in a cell of 256 atoms (21.7 Å), whose energies are given. The potential has no notion of charge. The interstitial can rest in several forms. Form A is a pair of Te atoms 2.86 Å apart that share one Te2 site. Form B, which is 0.02 eV lower, is a pair of Te atoms 2.90 Å apart that share one Te2 site. Form C, which is 0.01 eV higher, is a pair of Te atoms 3.23 Å apart that share one Te2 site. Form D, which is 0.02 eV higher, is at (0.15, 0.50, 0.42), with 1 Ge at 2.57 Å and 2 Sn at 3.08 to 3.17 Å. Energies are counted from the interstitial's lowest form. The interstitial's lowest hops are one from form A to form C, of 1.03 Å, with its saddle at 0.16 eV; one from form B to form A, in which the interstitial only turns in place, 2 atoms moving by 1.01 and 0.87 Å, at 0.20 eV. Of 13 candidate hops, 2 were followed to a saddle. Halfway along, and roughly relaxed by the potential in the smaller cell, 3 hops whose saddles weren't reached lie at 0.03 eV, 0.11 eV and 0.18 eV. The search broke down there, so that is no result. The search was then repeated with PET-OMat as the potential. Halfway along, and roughly relaxed by the potential in the smaller cell, 2 hops whose saddles weren't reached lie at 0.14 eV and 0.22 eV. The search broke down there, so that is no result. One of their bands had its highest image at 1.87 eV when given up, which is no result either. Every barrier, place, length and energy here, but the perfect crystal's, comes from structures that the learned potential relaxed and DFT didn't. Fixed settings of the search for hops, unless a run says otherwise: BFGS relaxes the defect's forms to 0.015 eV/Å or for 150 steps, whichever comes first. A band starts with 5 to 9 images between its ends, and has springs of 1 eV/Å² and the improved tangent. FIRE moves it to 0.3 eV/Å or for 25 steps, and then, with its top image climbing and looser limits for the others, to 0.04 eV/Å or for 80 steps. A band that passes a resting place is split there. A top image that hasn't settled is then moved on its own, by BFGS. A hop is given up if its ends relax to other places, if over 0.12 eV/Å is left on its top image, or if an atom jumps over 2.2 Å between images. In a larger cell BFGS relaxes each form and saddle to 0.01 eV/Å or for 110 steps, with a saddle kept from moving along its band. Any band still running 120 minutes into the search is stopped, and so is any relaxation at 180 minutes. Within one search, any second potential only recalculates the energies, with no atom moved, and its figures aren't given here.", "The remaining notes are on the crystal's structure and ground state.", "In r²SCAN+rVV10, a gap as narrow as this crystal's is often half the real one, or less."]}, "run_times": {"this_calculation": ["The learned potential PET-MAD, relaxations and nudged elastic bands for an interstitial's hops (65 atoms, at least 2 paths, minima and saddles relaxed again with 257 atoms): 6.8 min on 16 vCPUs (AMD EPYC).", "The learned potential PET-OMat, relaxations and nudged elastic bands for an interstitial's hops (65 atoms, at least 1 path, minima and saddles relaxed again with 257 atoms): 17 min on 16 vCPUs (AMD EPYC).", "Together these used 6.3 vCPU-hours."]}}